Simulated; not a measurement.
{"title": "H• breaking the Si–Si back bond of (*Si)₃SiF, on Si(111), with one F on each top Si atom", "sort": "a radical's attack on a back bond", "process": "chemical etching, by neutral molecules or atoms in a vacuum, with no ions, light or solvent", "equation": "(*Si)₃SiF + H(g) → (*Si)₂SiHF + *Si•", "notation": "A star marks an atom that is bound to the rest of the solid, a dot a dangling bond, and (g) one molecule or atom in the gas.", "surface": "Si(111), with one F on each top Si atom.", "molecules": ["H, hydrogen atom"], "series": [{"series": "A radical breaks one of a surface atom's bonds (the surface: Si(111), with one F on each top Si atom; the site: 1; the bond: to *Si (a back bond); the atom's end groups: F; the atom's bonds to the solid: 3; the atom that the radical attacks: the reacting one)", "what_changes": "the etchant", "here": "H"}, {"series": "A radical breaks one of a surface atom's bonds (the etchant: H; the atom's end groups: F; the atom's bonds to the solid: 3; the atom that the radical attacks: the reacting one; the kind of bond: one to the solid)", "what_changes": "the surface and its site, and where an atom has unlike bonds the one that breaks", "here": "Si(111), with one F on each top Si atom; site 1; (*Si)₃SiF; bond to *Si (a back bond)"}, {"series": "A radical breaks one of a surface atom's bonds (the etchant: H; the surface: Si(111), with one F on each top Si atom; the site: 1; the atom's end groups at first: F; the atom that the radical attacks: the reacting one; the kind of bond: one to the solid; the earlier steps' gas: F₂)", "what_changes": "the number of earlier steps on that atom", "here": "0, (*Si)₃SiF, bond to *Si (a back bond)"}, {"series": "A radical breaks one of a surface atom's bonds (the etchant: H; the surface: Si(111), with one X on each top Si atom; the site: 1; the bond: to *Si (a back bond); the atom's end groups: X; the atom's bonds to the solid: 3; the atom that the radical attacks: the reacting one)", "what_changes": "the halogen X", "here": "F"}], "method": {"slab": "The slab was cut from the bulk crystal, with 3 bilayers and an H-capped back. The lowest bilayer and its H are held. For this record DFT relaxed all but the 27 held atoms of the slab's 72 (Si₅₄H₉F₉), in a periodic cell of 11.53 by 11.53 Å at 120° (1.15 nm²) that is 25 Å high.", "dft": "Plane-wave PAW DFT, with a cutoff of 570 eV (around which the plane waves fade out), a 2×2 mesh of k-points shifted from Γ by 0.5 and 0.5 of a step, Gaussian smearing of 0.01 eV and a dipole correction. Each gas is one molecule in a box, at the same cutoff. Structures were converged on r²SCAN+rVV10's own forces, to 0.03 eV/Å unless a doubt says otherwise, by our optimiser, in which a learned potential only chooses the next point. Each energy is then a single point with a search for lower electronic states, magnetic ones included. The values in HSE06-D3(BJ), rev-vdW-DF2 and RPBE are such single points on r²SCAN+rVV10's structures, and not those methods' own minima or saddles. RPBE has no dispersion term, so can put a state that dispersion binds, as it does a large adsorbed molecule, far too high.", "search": "Paths were searched with the potential PET-MAD (PET-MAD-S 1.6, learned from r²SCAN without spin), with D3(BJ) added. From 3 choices of reacting atoms it relaxed 80 poses with the bonds half made, tried to climb from 6 of them to saddles, and drove the bonds from 26 other starts, and found 0 paths. One of the lowest paths was then tried in DFT. Each saddle has a negative curvature in DFT, and was followed down on both sides. A lower path, or another reaction altogether, may exist. Any barrier between the gas and the path's start wasn't searched for in DFT. Beside those counts, a second search from 26 new starts, with another learned potential, offered DFT one further path. The path that is given came from it. Paths that begin after some other reaction were refused. The lowest product was also sought by a second search, from new starts.", "clusters": "A value “on a cluster” is the slab's in HSE06-D3(BJ), plus the named method's less HSE06-D3(BJ)'s on H16FSi7, which is cut from each structure around the reacting atoms, with H on its 15 cut bonds. A gas is its own cluster. Those runs are the DFT code's, all-electron and scalar-relativistic, with the functionals in x2c-TZVPPall with added diffuse functions, and with no counterpoise correction. CCSD(T) is on restricted Hartree–Fock orbitals, with a frozen core and frozen natural orbitals, in x2c-TZVPPall, and MP2 adds the step to x2c-QZVPPall with diffuse functions, without extrapolating. Whatever the cluster leaves out, such as most of a molecule's binding by dispersion, stays the hybrid's. As a test of the cut, the change from r²SCAN+rVV10 to HSE06-D3(BJ) in the reaction energy differs by 0.01 eV between cluster and slab, or 1% of that value.", "zero_point_terms": "They are harmonic, from the vibrations of 9 atoms at and around the reacting bonds, with all the others held.", "warnings": "The optimiser's points go through the program's interface for dynamics, which can warn of a trajectory's energy whenever the search jumps to an unrelated structure. A real change of electronic state at a given structure shows against its single point, and is then listed as a doubt."}, "known_errors": ["For five abstractions of H from silanes and germane by H or Br atoms in the gas, whose measured activation energies are 0.03 to 0.22 eV, r²SCAN+rVV10 and HSE06-D3(BJ) gave no barrier, and CCSD(T) on r²SCAN+rVV10's paths was 67% too low, so all missed our mark. The highest step of one atom's removal didn't predict the measured activation energies of eight whole etches of Si and SiO₂, and missed our mark. Three of those, all by halogens or their atoms, had a stage for which no path to a stable product was found, and the other five were off by 0.8 eV on average (about 80%).", "In a random 44 steps with a whole barrier, a harder search from another seed moved that by a mean 0.04 eV (3%), and lowered no highest saddle by over 0.05 eV, but in two it found only a barrier 0.3 or 0.5 eV (5 or 48%) higher. Of eight with a partial or stray path, it lowered one by 1.05 eV (75% of those barriers' mean). Of 11 with no barrier, it gave a saddle in one. ", "Energies are electronic ones, extrapolated to no smearing, with no zero-point, thermal or entropy terms and no spin–orbit coupling. They hold for this slab and coverage, and the slab's size wasn't varied for this case.", "A radical's barrier depends on the side from which it comes, and even a harder search can miss the best side. "], "doubts": ["Semilocal DFT spreads an unpaired electron too widely, which usually lowers a radical's barriers, and can remove them.", "The full, ordered layer is an idealised ending.", "Some of these results are doubtful; see the notes after them."], "reacting_bonds": {"mechanism_searched": "The radical binds to the reacting Si atom, and the bond parts. An attack on the bond's other atom is another step.", "site_and_mechanism": "directly", "bonds_to_form": ["Si46–H73"], "bonds_to_break": ["Si46–Si37"]}, "outcome": "One saddle was found on the path.", "values": [{"quantity": "barrier", "definition": "The energy of the saddle less that of the path's start.", "eV": {"r²SCAN+rVV10": 0.01, "CCSD(T) on a cluster": 0.04, "HSE06-D3(BJ)": 0.04, "rev-vdW-DF2": 0.02, "RPBE": 0.11, "ωB97M-V on a cluster": 0.06}, "agreement": "The slab's 3 methods with dispersion span 0.03 eV.", "zero_point_term_to_add_eV": {"r²SCAN+rVV10": 0.01}}, {"quantity": "saddle's energy from the gas", "definition": "The energy of the saddle less that of the reactants apart. It's negative where the saddle lies below the gas's level.", "eV": {"r²SCAN+rVV10": -0.04, "CCSD(T) on a cluster": 0.03, "HSE06-D3(BJ)": 0.02, "rev-vdW-DF2": -0.03, "RPBE": 0.14, "ωB97M-V on a cluster": 0.07}, "agreement": "The slab's 3 methods with dispersion lie on both sides of zero, and span 0.06 eV. RPBE, without dispersion, has the opposite sign to r²SCAN+rVV10. CCSD(T) on a cluster has the opposite sign to r²SCAN+rVV10. ωB97M-V on a cluster has the opposite sign to r²SCAN+rVV10.", "zero_point_term_to_add_eV": {"r²SCAN+rVV10": 0.04}}, {"quantity": "reverse barrier", "definition": "The energy of the saddle less that of the path's end.", "eV": {"r²SCAN+rVV10": 0.93, "CCSD(T) on a cluster": 0.85, "HSE06-D3(BJ)": 0.85, "ωB97M-V on a cluster": 0.96}, "zero_point_term_to_add_eV": {"r²SCAN+rVV10": -0.16}}, {"quantity": "largest rise", "definition": "Each method's own largest rise from one state to a later one, between the reactants and the products, among the states that it calculated. In r²SCAN+rVV10 it's from the path's start to the saddle.", "eV": {"r²SCAN+rVV10": 0.01, "CCSD(T) on a cluster": 0.04, "HSE06-D3(BJ)": 0.04, "rev-vdW-DF2": 0.02, "RPBE": 0.14, "ωB97M-V on a cluster": 0.07}, "agreement": "The slab's 3 methods with dispersion span 0.03 eV.", "zero_point_term_to_add_eV": {"r²SCAN+rVV10": 0.01}}, {"quantity": "adsorption energy", "definition": "The energy of the path's start less that of the reactants apart. It's negative where the gas binds, before it reacts. Only places near the reacting sites were searched.", "eV": {"r²SCAN+rVV10": -0.04, "CCSD(T) on a cluster": -0.01, "HSE06-D3(BJ)": -0.01, "rev-vdW-DF2": -0.05, "RPBE": 0.03, "ωB97M-V on a cluster": 0.01}, "agreement": "The slab's 3 methods with dispersion agree on the sign, and span 0.04 eV.", "zero_point_term_to_add_eV": {"r²SCAN+rVV10": 0.03}}, {"quantity": "reaction energy", "definition": "The energy of the path's end less that of the reactants apart. It's negative where the step releases energy. The product is the minimum in which this path ends, and may not be the lowest.", "eV": {"r²SCAN+rVV10": -0.96, "CCSD(T) on a cluster": -0.82, "HSE06-D3(BJ)": -0.83, "ωB97M-V on a cluster": -0.89}, "zero_point_term_to_add_eV": {"r²SCAN+rVV10": 0.2}}], "rate_constants": {"about": "log₁₀ of rates in s⁻¹ over one saddle at one site, by harmonic transition-state theory. Each takes its method's energies, and r²SCAN+rVV10's quantum vibrations of the atoms that the zero-point terms cover, with those under 50 cm⁻¹ raised to that. The spread is that of the methods with dispersion. It isn't the whole error, since tunnelling, other paths, anharmonic motion and the other atoms' entropy are left out. None is given where a barrier is too low for the theory, or from a molecule that the method binds by under 3kT. They haven't been checked against measurements, and aren't rates of growth or etching.", "tables": [{"of": "From the gas over the saddle. It's for a free site and an ideal gas at 1 Torr, and holds while adsorbed molecules mostly desorb again. None is given where they would mostly fill the site.", "rates": [{"celsius": 25, "log10_per_second": {"r²SCAN+rVV10": 5.5, "CCSD(T) on a cluster": 4.3, "HSE06-D3(BJ)": 4.5, "rev-vdW-DF2": 5.4, "RPBE": 2.4, "ωB97M-V on a cluster": 3.7}, "spread_in_decades": 1.8}, {"celsius": 250, "log10_per_second": {"r²SCAN+rVV10": 5.4, "CCSD(T) on a cluster": 4.7, "HSE06-D3(BJ)": 4.8, "rev-vdW-DF2": 5.4, "RPBE": 3.7, "ωB97M-V on a cluster": 4.4}, "spread_in_decades": 1.0}, {"celsius": 600, "log10_per_second": {"r²SCAN+rVV10": 5.4, "CCSD(T) on a cluster": 5.0, "HSE06-D3(BJ)": 5.0, "rev-vdW-DF2": 5.4, "RPBE": 4.3, "ωB97M-V on a cluster": 4.8}, "spread_in_decades": 0.6}]}, {"of": "Backwards from the path's end over the saddle.", "rates": [{"celsius": 25, "log10_per_second": {"r²SCAN+rVV10": -0.3, "CCSD(T) on a cluster": 1.0, "HSE06-D3(BJ)": 1.0, "rev-vdW-DF2": -2.6, "RPBE": -0.2, "ωB97M-V on a cluster": -0.9}, "spread_in_decades": 3.6}, {"celsius": 250, "log10_per_second": {"r²SCAN+rVV10": 5.6, "CCSD(T) on a cluster": 6.3, "HSE06-D3(BJ)": 6.3, "rev-vdW-DF2": 4.2, "RPBE": 5.6, "ωB97M-V on a cluster": 5.2}, "spread_in_decades": 2.1}, {"celsius": 600, "log10_per_second": {"r²SCAN+rVV10": 8.8, "CCSD(T) on a cluster": 9.2, "HSE06-D3(BJ)": 9.2, "rev-vdW-DF2": 7.9, "RPBE": 8.8, "ωB97M-V on a cluster": 8.6}, "spread_in_decades": 1.3}]}]}, "notes": ["A separate search over sites and conformers found no product of this equation alone that lies more than 0.05 eV below this path's."], "states": {"about": "All of these are r²SCAN+rVV10's, unless a key names another method. An atom's number is its place in the cell, and a bonded neighbour is any atom within about 1.3 times the sum of the covalent radii, which at a saddle can be a mere contact. Energies count from the surface before the step, with any arriving gas far away. An imaginary wavenumber is from DFT's curvature along a direction that the optimiser's model gave, so its size is a lower limit. Stiff vibrations are the harmonic ones above 1300 cm⁻¹, of the atoms around the reacting bonds alone. Bader's charges are left out where their basins were doubtful, and on a slab with covalent bonds between like atoms, where their signs can mislead. Löwdin's are on another scale, and are too positive by the electrons that their orbitals miss, as their mean shows. Atoms' moments are Hirshfeld's. A slab's gap and edges are those of the whole thin slab at its k-points, surface states and underside included, so they aren't the material's own. Those points omit Γ, so they can overstate even the slab's gap, and serve only to compare states. The dipole is the whole cell's, and is positive where its positive end is on top.", "in_order": [{"state": "the surface before the step", "is": "a minimum", "lengths_Å": {"Si46–Si37": 2.34}, "bonded_neighbours_Å": {"Si37": "Si46 2.34, Si50 2.34, Si49 2.35, Si31 2.36", "Si46": "F64 1.60, Si37 2.34, Si45 2.34, Si43 2.35"}, "loewdin_charges_e": {"Si37": -0.1, "Si46": 0.73, "mean of all atoms": 0.05}, "gap_eV": {"r²SCAN+rVV10": 1.29, "HSE06-D3(BJ)": 1.73}, "band_edges_from_the_vacuum_eV": {"r²SCAN+rVV10": {"highest_filled": -6.8, "lowest_empty": -5.51}, "HSE06-D3(BJ)": {"highest_filled": -7.18, "lowest_empty": -5.45}}, "dipole_e_Å": -1.21}, {"state": "the arriving gas", "is": "an atom of H", "bonded_neighbours_Å": {"H73": "none"}, "loewdin_charges_e": {"H73": 0.0, "mean of all atoms": 0.0}, "moments_muB": {"molecule": 1.0, "H73": 1.0}}, {"state": "the path's start", "is": "a minimum", "energy_eV": -0.04, "lengths_Å": {"Si46–H73": 3.99, "Si46–Si37": 2.34}, "bonded_neighbours_Å": {"Si37": "Si46 2.34, Si50 2.34, Si49 2.35, Si31 2.36", "Si46": "F64 1.60, Si37 2.34, Si45 2.34, Si43 2.35", "H73": "none"}, "loewdin_charges_e": {"Si37": -0.1, "Si46": 0.73, "H73": 0.01, "mean of all atoms": 0.05}, "moments_muB": {"cell": 1.0, "H73": 0.93}, "gap_eV": {"r²SCAN+rVV10": 1.29, "HSE06-D3(BJ)": 1.73}, "dipole_e_Å": -1.21}, {"state": "the saddle", "is": "a saddle", "energy_eV": -0.04, "lengths_Å": {"Si46–H73": 3.43, "Si46–Si37": 2.34}, "angles_deg": {"Si37–Si46–H73": 150}, "imaginary_wavenumber_per_cm": 98, "bonded_neighbours_Å": {"Si37": "Si46 2.34, Si50 2.34, Si49 2.34, Si31 2.35", "Si46": "F64 1.60, Si37 2.34, Si45 2.35, Si43 2.35", "H73": "none"}, "loewdin_charges_e": {"Si37": -0.1, "Si46": 0.72, "H73": 0.01, "mean of all atoms": 0.05}, "moments_muB": {"cell": 1.0, "H73": 0.86}, "gap_eV": {"r²SCAN+rVV10": 1.29, "HSE06-D3(BJ)": 1.73}, "dipole_e_Å": -1.19}, {"state": "the path's end", "is": "a minimum", "energy_eV": -0.96, "lengths_Å": {"Si46–H73": 1.49, "Si46–Si37": 3.14}, "stiff_vibrations_per_cm": [2188], "bonded_neighbours_Å": {"Si37": "Si31 2.31, Si49 2.33, Si50 2.33", "Si46": "H73 1.49, F64 1.61, Si43 2.35, Si45 2.35", "H73": "Si46 1.49"}, "loewdin_charges_e": {"Si37": -0.04, "Si46": 0.77, "H73": -0.06, "mean of all atoms": 0.05}, "moments_muB": {"cell": 1.0, "Si37": 0.44}, "gap_eV": {"r²SCAN+rVV10": 0.52, "HSE06-D3(BJ)": 0.84}, "dipole_e_Å": -1.13}]}, "structures": {"about": "Positions in Å of the reacting groups and the atoms that hold them, with the vacuum along +z. The minima and saddles are r²SCAN+rVV10's. The slab is periodic in its plane, so two bonded atoms may be printed a cell apart.", "the path's start": "Si31 5.77 5.55 11.41; Si37 5.77 5.55 13.77; Si43 1.92 5.55 13.78; Si45 3.84 2.22 13.78; Si46 3.85 4.44 14.53; Si49 7.69 4.44 14.53; Si50 5.77 7.77 14.53; F64 3.87 4.45 16.13; H73 1.93 3.34 17.85", "the saddle": "Si31 5.77 5.55 11.40; Si37 5.77 5.55 13.75; Si43 1.92 5.54 13.79; Si45 3.84 2.22 13.79; Si46 3.86 4.45 14.53; Si49 7.69 4.44 14.52; Si50 5.77 7.77 14.52; F64 3.94 4.49 16.13; H73 1.93 3.32 17.13", "the path's end": "Si31 5.78 5.55 11.37; Si37 5.77 5.55 13.68; Si43 1.91 5.54 13.81; Si45 3.83 2.22 13.81; Si46 3.33 4.14 15.07; Si49 7.62 4.42 14.51; Si50 5.72 7.72 14.51; F64 4.49 4.82 15.97; H73 2.41 3.61 16.11"}, "notes_on_the_results": {"doubts": ["At the saddle none of the step's own bonds is clearly forming or breaking: each is either well beyond a bond's length or little changed by the unstable mode, in which H73 moves most. So it's either a very loose saddle or that of another motion on the way, such as a group's turning. Values that rest on it are this path's, and a better path may lie lower.", "The program warned of the electronic state or energy of the path's end (changed spin)."]}, "run_times": ["search for the step's paths with the learned potential PET-MAD and D3(BJ) (73 atoms): 3,117 s on 16 vCPUs (AMD EPYC).", "starts for a second search with the learned potential PET-MAD and D3(BJ) (73 atoms): 226 s on 8 vCPUs (AMD EPYC).", "searches for saddles and their ends with a learned potential, and not DFT (73 atoms): 112 s on one shared H100.", "single points on a second search's paths with the learned potential PET-MAD and D3(BJ) (73 atoms): 19 s on 4 vCPUs (AMD EPYC).", "r²SCAN+rVV10 relaxation, with the learned potential PET-MAD choosing the steps, 3 runs (72 to 73 atoms): 37 to 289 s each on 16 vCPUs (AMD EPYC).", "r²SCAN+rVV10 single point, with a search for lower electronic states, 6 runs (72 to 73 atoms): 61 to 591 s each on 16 vCPUs (AMD EPYC, Intel Xeon).", "r²SCAN+rVV10 relaxation of a molecule in the DFT code, with the learned potential PET-MAD choosing the steps (1 atoms): 28 s on 8 vCPUs (AMD EPYC).", "r²SCAN+rVV10 single point of a molecule in the DFT code, with a search for lower electronic states (1 atoms): 33 s on 8 vCPUs (AMD EPYC).", "r²SCAN+rVV10 search for saddles and their ends in the DFT code, with the learned potential PET-MAD choosing the steps (73 atoms): 15,113 s on 16 vCPUs (AMD EPYC).", "search for the lowest product with the learned potential PET-MAD and D3(BJ) (73 atoms): 70 s on 16 vCPUs (AMD EPYC).", "first guesses at the step's saddles with the learned potential PET-MAD and D3(BJ) (73 atoms): 110 s on 16 vCPUs (Intel Xeon).", "relaxations with a learned potential, and not DFT (73 atoms): 19 s on one shared H100.", "checks of the proposed structures with the learned potential PET-MAD and D3(BJ) (73 atoms): 15 s on 8 vCPUs (AMD EPYC).", "rev-vdW-DF2 single point of a molecule in the DFT code, with a search for lower electronic states (1 atoms): 14 s on 8 vCPUs (AMD EPYC).", "RPBE single point of a molecule in the DFT code, with a search for lower electronic states (1 atoms): 9 s on 8 vCPUs (AMD EPYC).", "HSE06-D3(BJ) single point of a molecule in the DFT code, with a search for lower electronic states (1 atoms): 10 s on 8 vCPUs (AMD EPYC).", "rev-vdW-DF2 single point, with a search for lower electronic states (72 atoms): 35 s on 16 vCPUs (AMD EPYC).", "RPBE single point, with a search for lower electronic states (72 atoms): 26 s on 16 vCPUs (AMD EPYC).", "HSE06-D3(BJ) single point, with a search for lower electronic states (72 atoms): 16 s on one H200.", "rev-vdW-DF2 single points on 3 structures in the DFT code, with a search for lower electronic states (73 atoms): 260 s on 16 vCPUs (AMD EPYC).", "RPBE single points on 3 structures in the DFT code, with a search for lower electronic states (73 atoms): 298 s on 16 vCPUs (AMD EPYC).", "HSE06-D3(BJ) single points on 3 structures in the DFT code, with a search for lower electronic states (73 atoms): 39 s on one H200.", "r²SCAN+rVV10 force constants by finite differences in the DFT code, 4 runs (72 to 73 atoms): 299 to 1,061 s each on 16 vCPUs (AMD EPYC).", "r²SCAN+rVV10 force constants by finite differences in the DFT code (1 atoms): 32 s on 8 vCPUs (AMD EPYC).", "single points of a molecule or a capped cluster in HSE06-D3(BJ), ωB97M-V, r²SCAN+rVV10, in a triple-zeta basis, in the DFT code, 5 runs (1 to 24 atoms): 4 to 57 s each on 8 vCPUs (AMD EPYC, Intel Xeon).", "CCSD(T) of a molecule or a capped cluster in a triple-zeta basis, with MP2 in a quadruple-zeta one, in the DFT code, 4 runs (23 to 24 atoms): 154 to 1,322 s each on 16 vCPUs (AMD EPYC, Intel Xeon).", "CCSD(T) of a molecule or a capped cluster in a triple-zeta basis, with MP2 in a quadruple-zeta one, in the DFT code (1 atoms): 3 s on 8 vCPUs (AMD EPYC)."]}